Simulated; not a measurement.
{"formula": "YCmCl6", "space_group": "C2", "property": "refractive index and optical absorption", "method": {"name": "r²SCAN+rVV10 by independent particles, moved to HSE06's gap, without excitons, local fields, phonons or spin–orbit coupling", "program": "dft", "known_error": "We have no test on magnets, and in our tests on 54 other crystals with direct gaps over 1.2 eV, it missed the refractive index measured below the gap by 3% on average."}, "notes": ["In a magnet one shift for all transitions is crude, and those within an ion's own shell, which colour many such crystals, are missing. Local fields would lower the index and the absorption most for light polarised perpendicular to its layers. In our tests on four layered semiconductors, that index less the one within the layers was 0.2 to 0.6 too high, so a large birefringence may be half the real one, and a small one many times too small or of the wrong sign. If p, d or f levels of Cm form a band edge, spin–orbit coupling mixes them, which can brighten a weak or forbidden transition, though not one that parity forbids. r²SCAN+rVV10 misplaces the f levels of Cm, so the transitions from or to them are unreliable.", "Spin–orbit coupling, which is left out, narrows the band gap by an estimated 0.40 eV, and may move the onsets by as much.", "The onsets share the error of HSE06's gap. We have no test on such magnets, and in our tests on four magnetic dioxides of actinides HSE06 missed the measured gap by 0.3 eV on average.", "The remaining notes are on the crystal's structure and ground state.", "Nearly all the compounds of Cm from which the hull is built are copies of like elements' compounds, so a missing competing phase is likelier than usual.", "The gap of a halide in r²SCAN+rVV10 is typically 25 to 35% too narrow, by our tests.", "With spin–orbit coupling a gap in r²SCAN+rVV10 is usually too narrow, so it needn't be nearer the real one than the gap without.", "r²SCAN+rVV10 can choose the wrong magnetic order, or give one to a crystal that really has none."], "caution": "The crystal's structure or ground state is in some doubt; see the notes after the results.", "structure": {"cell": {"a": 6.979, "b": 12.029, "c": 6.32, "beta": 111.48}, "sites": [["Y", "2a", 0, 0, 0], ["Cm", "2a", 0, 0.3326, 0], ["Cl", "4c", 0.2198, 0.1625, 0.2566], ["Cl", "4c", 0.2347, 0.9906, 0.7542], ["Cl", "4c", 0.2449, 0.3465, 0.7515]], "relaxed_in": "r²SCAN+rVV10", "starting_structure": "a guess, made by putting other elements into another crystal's structure, with its cell estimated from like compounds, by learned potentials and a fit to DFT's volumes"}, "values": {"refractive_index_at_long_wavelengths": 1.74, "electronic_permittivity": 3.01, "refractive_index_at_589_nm": 1.76, "refractive_index_at_589_nm_by_polarisation": {"perpendicular to the ab plane": 1.74, "along a": 1.77, "along b": 1.78}, "birefringence_at_long_wavelengths": 0.037, "birefringence_at_589_nm": 0.04, "abbe_number": 40, "onset_of_direct_absorption_at_1_per_μm_eV": 5.9, "onset_above_band_gap_eV": 0.34, "onset_of_direct_absorption_at_10_per_μm_eV": 6.12, "direct_absorption_at_589_nm_per_μm": 0, "efficiency_of_an_ideal_solar_cell_0.5_μm_thick_by_direct_absorption_percent": 0.0}, "ground_state": {"method": "r²SCAN+rVV10", "program": "dft", "energy_above_hull_meV_per_atom": 68, "magnetic_order": "ferromagnetic", "kind_of_order_is_decided_in_this_method": false}, "notes_on_the_results": {"notes": ["Every transition is moved up by 1.25 eV, which makes the least direct gap 5.77 eV, as in HSE06. The band gap in HSE06 is 5.57 eV, and without phonons nothing is absorbed between the two.", "The transition across r²SCAN+rVV10's least direct gap, at Γ, is forbidden or nearly so: its Kane energy 2|p|²/m is under 0.01 eV. The first transition at that point whose mean Kane energy is 1 eV or more lies 1.00 eV higher.", "The polarisations' onsets lie close together: their spread, from where one reaches 1 per μm to where all do, is 0.07 eV.", "Up to 13 eV, the mean ε₂, smoothed by 0.1 eV, has peaks of 2.7 at 6.8 eV, 3.5 at 7.7 eV, 4.7 at 9.6 eV and 3.5 at 11.2 eV.", "The remaining notes are on the crystal's structure and ground state.", "The magnetic order is undecided, since the lowest states are too close to rank with confidence.", "The gap depends on the order: in r²SCAN+rVV10 and on the same k-points, another state, with opposed spins and no net moment, has a gap that is 0.09 eV wider."]}, "run_times": {"this_property": ["HSE06 single point with band energies (8 atoms, 3×3×3 k-mesh, bands at 8 k-points, spin-polarised): 4.4 min on 16 vCPUs (Intel Xeon).", "r²SCAN+rVV10 single point with independent-particle optics, 2 runs (8 atoms, 192 k-points, spin-polarised): 94 s (1 k-point for the optics, 41 empty bands) and 5.7 min (61 empty bands, k·p interpolation between the k-points) on 16 vCPUs (Intel Xeon).", "Together these used 3.1 vCPU-hours."]}}